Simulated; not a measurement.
{"formula": "SrMnGe2O6", "space_group": "C2/c", "property": "magnetic ground state among collinear orders", "method": {"name": "r²SCAN+U (U = 1.7 eV on Mn)", "program": "dft", "known_error": "On oxides and halides with a U in our tests, it told rightly whether a magnet has a net moment or is an antiferromagnet in 158 of 184, missed measured ordered moments by 0.3 μB on average, and gave an order to 10 of 11 that really have none. Its competing phases and elements may have used one too. Put on one zero, their energies agreed within 0.13 meV per atom in nine of ten, but about one magnetic run in fifty ended in another state."}, "notes": ["The moments are spins alone, and a site's is that within a sphere whose radius is about 0.4 of its atom's shortest bond.", "A label such as O1 counts that element's sites, in the structure's order.", "In our tests on oxides of divalent Mn or Ni, the gap in r²SCAN with a U was mostly too narrow, by up to 1.8 eV."], "caution": "Some of these results are doubtful; see the notes after them.", "structure": {"cell": {"a": 10.395, "b": 9.42, "c": 5.529, "beta": 104.74}, "sites": [["Sr", "4e", 0, 0.1914, 0.25], ["Mn", "4e", 0, 0.5936, 0.25], ["Ge", "8f", 0.2178, 0.0953, 0.7812], ["O", "8f", 0.1108, 0.413, 0.1392], ["O", "8f", 0.142, 0.2544, 0.6823], ["O", "8f", 0.1465, 0.0219, 0.0181]], "relaxed_in": "r²SCAN+U (U = 1.7 eV on Mn)", "starting_structure": "a calculated one from the Materials Project"}, "values": {"magnetic_order": "antiferromagnetic", "kind_of_order_is_decided_in_this_method": true, "net_moment_μB_per_formula_unit": 0.0, "site_moments_μB": {"Mn": [4.25, -4.25], "O1": [0.04, -0.04]}, "list_of_orders": [{"order": "the ground state's order (spins opposed in none of the Mn–Mn pairs at 3.28 Å and all at 6.00 Å)", "energy_meV_per_magnetic_atom": -4.7}, {"order": "spins opposed in half of the Mn–Mn pairs at 3.28 Å and all at 6.00 Å", "energy_meV_per_magnetic_atom": -3.7}, {"order": "spins opposed in half of the Mn–Mn pairs at 3.28 Å and half at 6.00 Å", "energy_meV_per_magnetic_atom": -3.4}, {"order": "spins opposed in all of the Mn–Mn pairs at 3.28 Å and all at 6.00 Å", "energy_meV_per_magnetic_atom": -3.0}, {"order": "parallel spins", "energy_meV_per_magnetic_atom": 0}]}, "ground_state": {"method": "r²SCAN+U", "program": "dft", "energy_above_hull_meV_per_atom": 0}, "notes_on_the_results": {"notes": ["By their coarse meshes of k-points, the list's energies can be several meV off.", "Spins are parallel out to 5.53 Å, and opposed in all of the Mn–Mn pairs at 6.00 Å and in all at 7.01 Å. The spins form alternating (100) layers, 5.0 Å apart.", "This is the lowest state found from ten collinear starts. The list's distances and energies, per Mn, are from rougher runs with fewer k-points, on the structure relaxed from parallel spins. With the full k-points, and relaxed only where that promised a gain, this state lies 4.7 meV per Mn below parallel spins. Relaxing this order promised next to no gain, so its structure is the one to which the parallel start relaxed. The list leaves out further states, from −2.5 up."]}}